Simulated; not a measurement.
{"material": "ZrO2, as a (111) film at +1% biaxial strain", "series": ["Fluorite oxides, in a cell of 32 formula units, as a (111) film at +1% strain: the host changes", "ZrO2, in a cell of 32 formula units, as a film at +1% strain: the film's plane changes", "ZrO2, in a cell of 32 formula units, as a (111) film: the strain changes"], "method": "Plane-wave PAW DFT in our DFT code, with static nuclei, in a neutral periodic cell of 32 formula units, Zr32O64. Structures were searched with the learned potential PET-MAD, which also proposed the steps, and relaxed on r²SCAN+rVV10's forces at the k-point (¼, ¼, ¼). Values in r²SCAN, PBEsol and LDA are each relaxed again in that functional, on its own lattice, and HSE06's are single points on the r²SCAN+rVV10 structures. Energies, gaps and charges are taken on four k-points that include Γ, after a search for lower electronic states, which also tries spin in the main method, and in the others if the gap is narrow. A gap is between the last filled and the first empty level there, a defect's included. The smooth cutoff is centred at 570 eV, or 510 eV in HSE06. The film is a bulk cell with no surfaces, whose plane is held at this strain from the same composition's stress-free polar phase (positive is tensile). It can stretch and shear out of that plane. The polar phase's long axis is a, its polar and spacer layers alternate along b, and its polar axis is c. Space groups are those of the pure oxides. Each phase was tested for a plateau by relaxing its atoms further, towards 0.001 eV/Å, and then its cell if they moved, and any fall of over 0.5 meV per formula unit was kept. Coordinations are Hoppe's effective ones, with their weighted bond lengths. Each rival phase is clamped to the same plane, in the lowest of the orientations that fit it best. The polar phase has the film's named orientation, and is listed again in its own lowest one, which is the fair match for its rivals. Lattices are in the first one's axes. The other methods keep the main one's orientations, which needn't be their lowest, as the functionals differ in how far they favour a denser one. A phase that wasn't found may last in an orientation that fits less well. Two cells' levels are lined up by the mean electrostatic potential at their O atoms. There is no vibrational, surface or interface energy.", "known_errors": ["The checks against measurements give mean differences, for r²SCAN+rVV10 unless another method is named. Our marks were set beforehand. A value's is in brackets, and changes between compositions or stresses have to be within 50% of their size, with 80% going the right way.", "The polar phase's lattice constants, against measured ones of HfO2 with Ce, Y or Zr and of ZrO2: 0.6% off on 16 values (mark 1%). This met our marks.", "The HSE06 gap, against a film of Hf0.5Zr0.5O2: 6% too high on 1 value (mark 10%). This met our marks.", "The tetragonal phase's energy over the monoclinic's at 0 K, against the heats of that change in hot HfO2 and ZrO2: 28% too high on 2 values (mark 30%); the change is 98% off. This missed our marks.", "Whether the dopants with which one lab found a high remanent polarisation (Y, La, Sr, Ba, Nd, Sm and Er) favour polar over monoclinic HfO2, at 6.25%, more than those with a low one (Al, Ga, In, Mg, Co and Ni): 42 of 42 pairs go the right way. This met our marks. The order within either group wasn't tested.", "Which way HfO2's phases move with more Y, Sr, Ba, Mg or Ce, against experiment: 5 of 6 go the right way. This met our marks. The wrong one is Mg's.", "Other dopants weren't checked, nor the effects of vacancies or strain.", "VASP's r²SCAN+rVV10 differs by 6% on 23 energies (of 36 meV per formula unit on average).", "In undoped crystals, on 33 energies (of 47 meV per formula unit on average), the differences from the RPA are 6% for r²SCAN+rVV10, 33% for r²SCAN, 13% for PBEsol, 35% for LDA and 50% for HSE06.", "A doped cell's stress-free phases are searched twice, the second time harder. So a lower form may remain.", "Another quasi-random arrangement of the dopants changed 84 energies between phases by 24% on average, and 28 meV per formula unit at most."], "energy_over_the_polar_phase_meV_per_formula_unit": {"monoclinic (P2₁/c)": {"r²SCAN+rVV10": 20.3, "r²SCAN": 18.9, "PBEsol": 13.7, "LDA": 19.1, "HSE06": 21.2, "methods_agree_on_the_sign": "yes"}, "antipolar orthorhombic (Pbca)": {"r²SCAN+rVV10": -8.4, "r²SCAN": -3.9, "PBEsol": -6.4, "LDA": -8.9, "HSE06": -1.0, "methods_agree_on_the_sign": "too close to tell"}, "tetragonal (P4₂/nmc)": {"r²SCAN+rVV10": 26.2, "r²SCAN": 28.8, "PBEsol": 25.9, "LDA": 13.7, "HSE06": 30.7, "methods_agree_on_the_sign": "yes"}, "best-oriented polar": {"r²SCAN+rVV10": 0.0, "r²SCAN": 0.0, "PBEsol": 0.0, "LDA": 0.0, "HSE06": 0.0, "methods_agree_on_the_sign": "too close to tell"}}, "lowest_of_these": {"r²SCAN+rVV10": "antipolar", "r²SCAN": "antipolar", "PBEsol": "antipolar", "LDA": "antipolar", "HSE06": "antipolar or polar or best-oriented polar (within 2 meV)"}, "changes": {"from": "ZrO2, as a (111) film at 0% biaxial strain", "the monoclinic (P2₁/c) phase's energy over that of the polar phase in the film's named orientation, in meV per formula unit": {"methods_agree_on_the_sign": "no", "note": "In the other case a cell that this rests on has partly collapsed towards another phase or variant."}, "the antipolar orthorhombic (Pbca) phase's energy over that of the polar phase in the film's named orientation, in meV per formula unit": {"r²SCAN+rVV10": 4.8, "r²SCAN": 5.3, "PBEsol": 4.2, "LDA": 3.8, "HSE06": 5.4, "methods_agree_on_the_sign": "yes"}, "the tetragonal (P4₂/nmc) phase's energy over that of the polar phase in the film's named orientation, in meV per formula unit": {"r²SCAN+rVV10": -1.6, "r²SCAN": -2.2, "PBEsol": -1.2, "LDA": 1.1, "HSE06": -1.8, "methods_agree_on_the_sign": "too close to tell"}, "the best-oriented polar phase's energy over that of the polar phase in the film's named orientation, in meV per formula unit": {"r²SCAN+rVV10": 0.0, "r²SCAN": 0.0, "PBEsol": 0.0, "LDA": 0.0, "HSE06": 0.0, "methods_agree_on_the_sign": "too close to tell"}, "the polar phase's gap, in eV": {"r²SCAN+rVV10": -0.02, "r²SCAN": -0.01, "PBEsol": -0.02, "LDA": -0.02, "HSE06": -0.02, "methods_agree_on_the_sign": "too close to tell"}, "the polar phase's last filled and first empty levels, in eV": {"HSE06": [0.0, -0.02]}}, "phases": {"polar orthorhombic (Pca2₁)": {"search": "PET-MAD relaxed 1 start, of which 1 kept this phase, and r²SCAN+rVV10 refined 1.", "r²SCAN+rVV10": {"a_b_c_A": [5.296, 5.08, 5.099], "angles_deg": [90.7, 90.7, 90.7], "volume_per_cation_site_A3": 34.29, "by_element": {"Zr": {"coordination": 6.7, "bond_A": 2.152, "bader_charge_e": 2.69}, "O": {"coordination": 3.4, "bond_A": 2.151, "bader_charge_e": -1.35}}, "mean_anion_shifts_from_fluorite_A": {"tetragonal_along_a": 0.362, "polar_along_c": 0.278, "antipolar_along_c": 0.272}, "mean_stress_in_the_plane_GPa": 3.4}, "r²SCAN": {"a_b_c_A": [5.312, 5.091, 5.113], "angles_deg": [90.8, 90.7, 90.6]}, "PBEsol": {"a_b_c_A": [5.281, 5.07, 5.086], "angles_deg": [90.8, 90.7, 90.7]}, "LDA": {"a_b_c_A": [5.237, 5.035, 5.046], "angles_deg": [90.8, 90.7, 90.7]}, "gap_eV": {"r²SCAN+rVV10": 4.38, "r²SCAN": 4.39, "PBEsol": 3.85, "LDA": 3.88, "HSE06": 5.5}}, "monoclinic (P2₁/c)": {"search": "PET-MAD relaxed 6 starts, of which 6 kept this phase, and r²SCAN+rVV10 refined 4.", "r²SCAN+rVV10": {"a_b_c_A": [5.102, 5.319, 4.953], "angles_deg": [89.6, 94.7, 90.2], "volume_per_cation_site_A3": 33.49, "by_element": {"Zr": {"coordination": 6.7, "bond_A": 2.136, "bader_charge_e": 2.68}, "O": {"coordination": 3.4, "bond_A": 2.132, "bader_charge_e": -1.34}}, "mean_stress_in_the_plane_GPa": -4.8}, "r²SCAN": {"a_b_c_A": [5.121, 5.33, 4.964], "angles_deg": [89.7, 94.7, 90.1]}, "PBEsol": {"a_b_c_A": [5.089, 5.312, 4.936], "angles_deg": [89.6, 94.7, 90.1]}, "LDA": {"a_b_c_A": [5.041, 5.276, 4.902], "angles_deg": [89.6, 94.8, 90.2]}, "gap_eV": {"r²SCAN+rVV10": 4.46, "r²SCAN": 4.44, "PBEsol": 3.87, "LDA": 3.89, "HSE06": 5.55}, "last_filled_and_first_empty_levels'_shifts_from_the_polar_phase_eV": {"HSE06": [-0.23, -0.18]}}, "antipolar orthorhombic (Pbca)": {"search": "PET-MAD relaxed 5 starts, of which 5 kept this phase, and r²SCAN+rVV10 refined 2.", "r²SCAN+rVV10": {"a_b_c_A": [5.286, 5.064, 5.103], "angles_deg": [90.9, 90.8, 90.9], "volume_per_cation_site_A3": 34.13, "by_element": {"Zr": {"coordination": 6.8, "bond_A": 2.158, "bader_charge_e": 2.69}, "O": {"coordination": 3.4, "bond_A": 2.157, "bader_charge_e": -1.35}}, "mean_stress_in_the_plane_GPa": 4.7}, "r²SCAN": {"a_b_c_A": [5.297, 5.076, 5.117], "angles_deg": [90.9, 90.8, 91.0]}, "PBEsol": {"a_b_c_A": [5.273, 5.053, 5.089], "angles_deg": [90.9, 90.8, 90.9]}, "LDA": {"a_b_c_A": [5.233, 5.018, 5.049], "angles_deg": [90.9, 90.7, 90.9]}, "gap_eV": {"r²SCAN+rVV10": 4.27, "r²SCAN": 4.25, "PBEsol": 3.73, "LDA": 3.76, "HSE06": 5.39}, "last_filled_and_first_empty_levels'_shifts_from_the_polar_phase_eV": {"HSE06": [-0.1, -0.21]}}, "tetragonal (P4₂/nmc)": {"search": "PET-MAD relaxed 3 starts, of which 3 kept this phase, and r²SCAN+rVV10 refined 3.", "r²SCAN+rVV10": {"a_b_c_A": [5.229, 5.096, 5.097], "angles_deg": [90.6, 91.5, 91.2], "volume_per_cation_site_A3": 33.94, "by_element": {"Zr": {"coordination": 6.5, "bond_A": 2.153, "bader_charge_e": 2.7}, "O": {"coordination": 3.2, "bond_A": 2.153, "bader_charge_e": -1.35}}, "mean_stress_in_the_plane_GPa": 2.4}, "r²SCAN": {"a_b_c_A": [5.25, 5.107, 5.108], "angles_deg": [90.6, 91.4, 91.2]}, "PBEsol": {"a_b_c_A": [5.209, 5.084, 5.085], "angles_deg": [90.6, 91.5, 91.3]}, "LDA": {"a_b_c_A": [5.15, 5.048, 5.05], "angles_deg": [90.6, 91.7, 91.5]}, "gap_eV": {"r²SCAN+rVV10": 4.59, "r²SCAN": 4.59, "PBEsol": 4.01, "LDA": 4.0, "HSE06": 5.7}, "last_filled_and_first_empty_levels'_shifts_from_the_polar_phase_eV": {"HSE06": [-0.21, -0.01]}}, "best-oriented polar": {"search": "PET-MAD relaxed 6 starts, of which 6 kept this phase, and r²SCAN+rVV10 refined 2.", "r²SCAN+rVV10": {"a_b_c_A": [5.296, 5.08, 5.099], "angles_deg": [90.7, 90.7, 90.7], "volume_per_cation_site_A3": 34.29, "by_element": {"Zr": {"coordination": 6.7, "bond_A": 2.152, "bader_charge_e": 2.69}, "O": {"coordination": 3.4, "bond_A": 2.151, "bader_charge_e": -1.35}}, "mean_stress_in_the_plane_GPa": 3.4}, "r²SCAN": {"a_b_c_A": [5.312, 5.091, 5.113], "angles_deg": [90.8, 90.7, 90.6]}, "PBEsol": {"a_b_c_A": [5.281, 5.07, 5.086], "angles_deg": [90.8, 90.7, 90.7]}, "LDA": {"a_b_c_A": [5.237, 5.035, 5.046], "angles_deg": [90.8, 90.7, 90.7]}, "gap_eV": {"r²SCAN+rVV10": 4.38, "r²SCAN": 4.39, "PBEsol": 3.85, "LDA": 3.88, "HSE06": 5.5}, "last_filled_and_first_empty_levels'_shifts_from_the_polar_phase_eV": {"HSE06": [0.0, 0.0]}}, "non-polar orthorhombic (Pbcn)": {"not_found": "It wasn't found without stress, so it wasn't tried as a film."}}, "r²SCAN+rVV10_structure_of_the_polar_phase": {"cell_A": [[10.591, -0.063, -0.07], [-0.056, 10.16, -0.07], [-0.056, -0.063, 10.198]], "fractional_positions": {"Zr": "0.0154 0.0091 0.9998; 0.0154 0.0091 0.4998; 0.9851 0.2417 0.2508; 0.9851 0.2417 0.7508; 0.0154 0.5091 0.9998; 0.0154 0.5091 0.4998; 0.9851 0.7417 0.2508; 0.9851 0.7417 0.7508; 0.2344 0.0072 0.2496; 0.2344 0.0072 0.7496; 0.2651 0.2419 0.9998; 0.2651 0.2419 0.4998; 0.2344 0.5072 0.2496; 0.2344 0.5072 0.7496; 0.2651 0.7419 0.9998; 0.2651 0.7419 0.4998; 0.5154 0.0091 0.9998; 0.5154 0.0091 0.4998; 0.4851 0.2417 0.2508; 0.4851 0.2417 0.7508; 0.5154 0.5091 0.9998; 0.5154 0.5091 0.4998; 0.4851 0.7417 0.2508; 0.4851 0.7417 0.7508; 0.7344 0.0072 0.2496; 0.7344 0.0072 0.7496; 0.7651 0.2419 0.9998; 0.7651 0.2419 0.4998; 0.7344 0.5072 0.2496; 0.7344 0.5072 0.7496; 0.7651 0.7419 0.9998; 0.7651 0.7419 0.4998", "O": "0.1361 0.1426 0.1259; 0.1147 0.1423 0.3755; 0.1361 0.1426 0.6259; 0.1147 0.1423 0.8755; 0.0665 0.4080 0.1780; 0.1826 0.4082 0.4288; 0.0665 0.4080 0.6780; 0.1826 0.4082 0.9288; 0.1361 0.6426 0.1259; 0.1147 0.6423 0.3755; 0.1361 0.6426 0.6259; 0.1147 0.6423 0.8755; 0.0665 0.9080 0.1780; 0.1826 0.9082 0.4288; 0.0665 0.9080 0.6780; 0.1826 0.9082 0.9288; 0.3856 0.1065 0.1253; 0.3649 0.1064 0.3757; 0.3856 0.1065 0.6253; 0.3649 0.1064 0.8757; 0.3172 0.3408 0.1796; 0.4323 0.3407 0.4291; 0.3172 0.3408 0.6796; 0.4323 0.3407 0.9291; 0.3856 0.6065 0.1253; 0.3649 0.6064 0.3757; 0.3856 0.6065 0.6253; 0.3649 0.6064 0.8757; 0.3172 0.8408 0.1796; 0.4323 0.8407 0.4291; 0.3172 0.8408 0.6796; 0.4323 0.8407 0.9291; 0.6361 0.1426 0.1259; 0.6147 0.1423 0.3755; 0.6361 0.1426 0.6259; 0.6147 0.1423 0.8755; 0.5665 0.4080 0.1780; 0.6826 0.4082 0.4288; 0.5665 0.4080 0.6780; 0.6826 0.4082 0.9288; 0.6361 0.6426 0.1259; 0.6147 0.6423 0.3755; 0.6361 0.6426 0.6259; 0.6147 0.6423 0.8755; 0.5665 0.9080 0.1780; 0.6826 0.9082 0.4288; 0.5665 0.9080 0.6780; 0.6826 0.9082 0.9288; 0.8856 0.1065 0.1253; 0.8649 0.1064 0.3757; 0.8856 0.1065 0.6253; 0.8649 0.1064 0.8757; 0.8172 0.3408 0.1796; 0.9323 0.3407 0.4291; 0.8172 0.3408 0.6796; 0.9323 0.3407 0.9291; 0.8856 0.6065 0.1253; 0.8649 0.6064 0.3757; 0.8856 0.6065 0.6253; 0.8649 0.6064 0.8757; 0.8172 0.8408 0.1796; 0.9323 0.8407 0.4291; 0.8172 0.8408 0.6796; 0.9323 0.8407 0.9291"}}, "run_times": ["one phase's search with PET-MAD, and its r²SCAN+rVV10 relaxations in our DFT code, 5 runs (96 atoms): 53 to 155 s each on 4 vCPUs (AMD EPYC).", "tighter r²SCAN+rVV10 relaxations of the phases in our DFT code, 6 runs (96 atoms): 38 to 93 s each on 8 vCPUs (AMD EPYC, Intel Xeon).", "one phase's r²SCAN+rVV10 relaxations in our DFT code as a clamped film, with starts and steps from PET-MAD, 5 runs (96 atoms): 76 to 306 s each on 4 vCPUs (AMD EPYC).", "r²SCAN+rVV10 single points in our DFT code, with a search for lower electronic states and Bader charges (96 atoms): 870 s on 8 vCPUs (AMD EPYC).", "the phases, bands and saddle relaxed again in r²SCAN, in our DFT code, with steps from PET-MAD (96 atoms): 868 s on 8 vCPUs (AMD EPYC).", "tighter r²SCAN relaxations of the phases in our DFT code (96 atoms): 164 s on 8 vCPUs (AMD EPYC).", "r²SCAN single points in our DFT code, with a search for lower electronic states (96 atoms): 197 s on 16 vCPUs (AMD EPYC).", "the phases, bands and saddle relaxed again in PBEsol, in our DFT code, with steps from PET-MAD (96 atoms): 1,079 s on 4 vCPUs (AMD EPYC).", "tighter PBEsol relaxations of the phases in our DFT code (96 atoms): 137 s on 8 vCPUs (AMD EPYC).", "PBEsol single points in our DFT code, with a search for lower electronic states (96 atoms): 45 s on 16 vCPUs (AMD EPYC).", "the phases, bands and saddle relaxed again in LDA, in our DFT code, with steps from PET-MAD (96 atoms): 1,155 s on 4 vCPUs (AMD EPYC).", "tighter LDA relaxations of the phases in our DFT code (96 atoms): 147 s on 8 vCPUs (AMD EPYC).", "LDA single points in our DFT code, with a search for lower electronic states (96 atoms): 50 s on 16 vCPUs (AMD EPYC).", "HSE06 single points in our DFT code, with a search for lower electronic states (96 atoms): 63 s on one H200."]}